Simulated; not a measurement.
{"formula": "La12MgGe5", "space_group": "Immm", "property": "Bader charges", "method": {"name": "r²SCAN, with Bader's analysis of the density", "program": "our DFT code", "known_error": "In our tests on over 100 crystals, our DFT code's and VASP's mean charges of an element differed by 0.01 e in the median, and by about 0.3 e at most, in perchlorates, where our DFT code's match a calculation with all the electrons."}, "notes": ["Sites are numbered by element in the order of the structure's list, and are given only where an element's atoms differ by 0.05 e or more.", "A Bader charge is not an oxidation state: in a salt it's usually smaller, and in an alloy it also counts how the atoms share the space.", "Our own script averages the atoms' charges, and gives any maximum of the density on a bond between two like atoms of a non-metal or metalloid to those atoms.", "Electrons between the atoms, as in an electride, count as an atom's unless the density has a maximum there."], "caution": "The crystal's structure or ground state is in some doubt; see the notes after the results.", "structure": {"cell": {"a": 10.102, "b": 10.419, "c": 10.889}, "sites": [["La", "8l", 0, 0.1987, 0.2653], ["La", "8m", 0.2942, 0, 0.1781], ["La", "8n", 0.2332, 0.3237, 0], ["Mg", "2a", 0, 0, 0], ["Ge", "2c", 0.5, 0.5, 0], ["Ge", "4h", 0, 0.3723, 0.5], ["Ge", "4j", 0.5, 0, 0.3838]], "relaxed_in": "r²SCAN", "starting_structure": "a calculated one from the Alexandria database"}, "values": {"mean_charges_e": {"La": 0.79, "Mg": -1.26, "Ge": -1.65}, "charges_of_unlike_sites_e": {"La1": 0.62, "La2": 0.86, "La3": 0.9, "Ge1": -2.01, "Ge2": -1.54, "Ge3": -1.58}, "mean_basin_volumes_Å3": {"La": 31.3, "Mg": 39.7, "Ge": 31.5}}, "ground_state": {"method": "r²SCAN", "program": "our DFT code", "energy_above_hull_meV_per_atom": 98, "magnetic_order": "ferromagnetic", "kind_of_order_is_decided_in_this_method": false}, "notes_on_the_results": {"notes": ["The remaining notes are on the crystal's structure and ground state.", "The magnetic order is undecided, since the lowest states are too close to rank with confidence. DFT often gives a metal weak moments that the real one lacks, so this one's may not be real."]}, "run_times": {"this_property": ["Our DFT code, r²SCAN single point with Bader charges (18 atoms, 192 k-points, spin-polarised): 3.3 min on 16 vCPUs (Intel Xeon)."]}}